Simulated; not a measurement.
{"formula": "CdIn6Cl8", "space_group": "R-3", "property": "band gap", "method": {"name": "HSE06, without phonons or spin–orbit coupling, but for the values that name the coupling", "program": "dft", "known_error": "In our tests on 31 oxides and halides of Zn, Cd, Ga, In, Ge, Sn or Sb, HSE06's gap was nearly always narrower than the measured one, by 0.55 eV on average."}, "notes": ["HSE06's band edges were sought on its k-mesh, at points where the ground state's bands lie at or near their edges, and where its own levels pointed to a narrower gap. So a place that symmetry doesn't fix is usually taken from those bands, and is only rough.", "Coordinates of k are in the reciprocal axes of the conventional cell."], "caution": "The crystal's structure or ground state is in some doubt; see the notes after the results.", "structure": {"cell": {"a": 9.399, "c": 17.396}, "sites": [["Cd", "3a", 0, 0, 0], ["In", "18f", 0.0141, 0.4052, 0.9134], ["Cl", "6c", 0, 0, 0.2765], ["Cl", "18f", 0.0336, 0.7887, 0.9156]], "relaxed_in": "r²SCAN+rVV10", "starting_structure": "a calculated one from the Alexandria database"}, "values": {"band_gap_eV": 3.18, "gap_type": "indirect, but nearly direct", "valence_top_at": "near k = (0.48, 0.15, 0.22)", "conduction_bottom_at": "near k = (0.5, −0.07, 0.1)", "least_direct_gap_eV": 3.21, "least_direct_gap_at": "near k = (0.44, 0.11, 0.17)", "band_gap_with_spin_orbit_eV": 3.16}, "ground_state": {"method": "r²SCAN+rVV10", "program": "dft", "energy_above_hull_meV_per_atom": 32, "band_gap_eV": 2.77, "magnetic_order": "none"}, "notes_on_the_results": {"notes": ["At their nearest, the two edges' k-points lie 0.17 Å⁻¹ apart.", "The gap with spin–orbit coupling is HSE06's, less the 0.02 eV that the coupling takes from the gap in r²SCAN on this structure.", "The remaining notes are on the crystal's structure and ground state.", "The crystal's relaxation moved far from the starting structure."]}, "run_times": {"this_property": ["HSE06 single point with band energies (15 atoms, 3×3×3 k-mesh, bands at 6 k-points): 45 s on 16 vCPUs (Intel Xeon).", "r²SCAN single point, 2 runs (15 atoms): 10 s (3×3×3 k-mesh) and 18 s (80 k-points) on 4 vCPUs (Intel Xeon).", "r²SCAN single point with band energies (15 atoms, 3×3×3 k-mesh, bands at 48 k-points): 19 s on 16 vCPUs (Intel Xeon).", "r²SCAN single point with band energies, 3 runs (15 atoms, 3×3×3 k-mesh): from 18 s to 27 s (both of those: bands at 15 k-points) on 4 vCPUs (Intel Xeon), summing to 71 s.", "r²SCAN+SOC single point with band energies (15 atoms, 3×3×3 k-mesh, with a search for the band edges over many further k-points): 18 s on 16 vCPUs (AMD EPYC).", "Together these used 28 vCPU-minutes.", "Of these, the runs added for a study of the band edges with spin–orbit coupling (methods run: r²SCAN, r²SCAN+SOC) used 16 vCPU-minutes.", "A calculation may also rest on runs that weren't added for it."]}}